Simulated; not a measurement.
{"formula": "BaPtGe2Si", "space_group": "I4mm", "property": "Bader charges", "method": {"name": "r²SCAN, with Bader's analysis of the density", "program": "our DFT code", "known_error": "In our tests on over 100 crystals, our DFT code's and VASP's mean charges of an element differed by 0.01 e in the median, and by about 0.3 e at most, in perchlorates, where our DFT code's match a calculation with all the electrons."}, "notes": ["A Bader charge is not an oxidation state: in a salt it's usually smaller, and in an alloy it also counts how the atoms share the space.", "Our own script averages the atoms' charges, and gives any maximum of the density on a bond between two like atoms of a non-metal or metalloid to those atoms.", "Electrons between the atoms, as in an electride, count as an atom's unless the density has a maximum there.", "The values leave out spin–orbit coupling."], "structure": {"cell": {"a": 4.554, "c": 10.095}, "sites": [["Ba", "2a", 0, 0, 0], ["Pt", "2a", 0, 0, 0.3597], ["Ge", "4b", 0, 0.5, 0.2445], ["Si", "2a", 0, 0, 0.6015]], "relaxed_in": "r²SCAN", "starting_structure": "a calculated one from the Open Quantum Materials Database"}, "values": {"mean_charges_e": {"Ba": 1.26, "Pt": -1.19, "Ge": -0.01, "Si": -0.05}, "mean_basin_volumes_Å3": {"Ba": 23.6, "Pt": 24.5, "Ge": 18.9, "Si": 18.9}}, "ground_state": {"method": "r²SCAN", "program": "our DFT code", "energy_above_hull_meV_per_atom": 54, "magnetic_order": "none"}, "run_times": {"this_property": ["Our DFT code, r²SCAN single point with Bader charges (5 atoms, 864 k-points): 17 s on 4 vCPUs (AMD EPYC)."]}}